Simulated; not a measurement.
{"formula": "Ta3Mn2Ru", "space_group": "P4/mmm", "property": "orbital make-up of the electronic states", "method": {"name": "r²SCAN, with Löwdin's projections of the states", "program": "our DFT code", "known_error": "In our tests on 61 crystals, our DFT code and VASP agreed within 0.05 eV on a centre and 1 point on a share nine times in ten, but another choice of orbitals often changes a share by 10 to 60% of itself, and typically moves a centre by 0.1 eV, or by 0.3 for an early metal's d and 0.7 for a metal's p."}, "notes": ["Our DFT code projects the states on free atoms' orbitals, made orthogonal by Löwdin's method, and our own script averages over energy, so counts and shares are approximate.", "A shell's centre is the mean energy of the middle 80% of its filled states, over all its element's atoms, and its marks are the means around their 10% and 90% points. Its count includes its share of the bonds, so a formally empty shell has one too.", "Energies are from the Fermi level, and states are counted down to −12 eV, or −17 for Ta 5d. A shell may have gaps between its marks, so its centre is a mean and needn't be a level. Weight in a distant band can pull a mark far out, and the centre too.", "Densities of states are of both spins, and are converged to about 5%, except beside narrow peaks and in dips. Those at the Fermi level are averaged over about 0.1 eV, so beside a steep edge they take in its tail.", "The rest of the states lies in shells that aren't named, such as most elements' outer s, or in no orbital, as between the atoms. Most metals' empty p shells aren't projected on, so their neighbours' counts and shares take in part of that weight.", "These states are calculated without spin–orbit coupling, which would split Ta 5d."], "values": {"filled_shells": {"Ta 5d": {"electrons_per_atom": 3.9, "centre_eV": -3.45, "lower_mark_eV": -5.4, "upper_mark_eV": -1.6}, "Mn 3d": {"electrons_per_atom": 6.0, "centre_eV": -2.42, "lower_mark_eV": -4.2, "upper_mark_eV": -1.3}, "Ru 4d": {"electrons_per_atom": 7.3, "centre_eV": -3.82, "lower_mark_eV": -5.6, "upper_mark_eV": -1.9}}, "states_at_the_fermi_level_per_eV_per_atom": 0.35, "mean_states_per_eV_per_atom_in_ranges_from_the_fermi_level": {"−1.5 to 0 eV": 0.4, "−0.3 to 0 eV": 0.27, "0 to 0.3 eV": 0.64, "0 to 1.5 eV": 1.51}, "shares_at_the_fermi_level_percent": {"Ta 5d": 50, "Mn 3d": 28, "Ru 4d": 14, "the rest": 8}, "states_at_the_fermi_level_per_eV_per_atom_of_its_element": {"Ta 5d": 0.35, "Mn 3d": 0.29, "Ru 4d": 0.3}}, "structure": {"cell": {"a": 3.077, "c": 9.278}, "sites": [["Ta", "1a", 0, 0, 0], ["Ta", "2g", 0, 0, 0.3231], ["Mn", "2h", 0.5, 0.5, 0.1655], ["Ru", "1d", 0.5, 0.5, 0.5]], "relaxed_in": "r²SCAN", "starting_structure": "a calculated one from the Alexandria database"}, "ground_state": {"method": "r²SCAN", "program": "our DFT code", "energy_above_hull_meV_per_atom": 10, "magnetic_order": "none"}, "notes_on_the_results": {"notes": ["Within 1.5 eV of the Fermi level the density of states, per eV and atom and averaged over about 0.1 eV, is highest (2.20) at +0.65 eV. Within 1.5 eV of the Fermi level it is lowest (0.23) at −0.55 eV."]}, "run_times": {"this_property": ["Our DFT code, r²SCAN single point with density of states (6 atoms, 576 k-points, 3,087-point k-mesh for the density of states): 31 s on 4 vCPUs (AMD EPYC)."]}}